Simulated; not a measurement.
{"formula": "ScPSe2S2", "space_group": "P-1", "property": "relaxed structure and formation energy", "method": {"name": "r²SCAN+rVV10", "program": "dft", "known_error": "On layered crystals in our tests, it missed measured formation enthalpies by 0.08 eV per atom and volumes by 1.9% on average. Its competing phases and elements may have used any of our builds. Put on one zero, their energies agreed within 0.13 meV per atom in nine of ten, but about one magnetic run in fifty ended in another state."}, "notes": ["A learned potential took the relaxation's first steps, and DFT finished it. No distortion of lower symmetry was looked for, except any that an order of spins or orbitals brings, so the crystal may be unstable against one.", "The hull is built from a list of measured and predicted phases of these elements, in the same method. Most of those were relaxed by a learned potential and then loosely by DFT, which in a few left the potential's cell as it was.", "In our tests the cohesive energies of 22 transition metals missed by 0.4 eV per atom on average, and a compound carries its elements' errors in proportion.", "A label such as Se1 counts that element's sites, in the structure's order.", "The formation energy is relative to hcp Sc (ferromagnetic in r²SCAN+rVV10, unlike the real metal; the moments lower that metal by about 40 meV per Sc atom), black P (measured enthalpies usually start from red P or else from white P, which lies higher), trigonal Se and orthorhombic S₈.", "The gap in r²SCAN+rVV10 is typically 20 to 30% too narrow, by our tests."], "values": {"formation_energy_eV_per_atom": -0.976, "energy_above_hull_meV_per_atom": 5, "cohesive_energy_eV_per_atom": 4.2, "band_gap_eV": 1.47, "gap_is_direct": false, "least_direct_gap_eV": 1.6, "density_g_per_cm3": 3.48, "volume_Å3_per_atom": 23.68, "magnetic_order": "none", "dimensions_of_bonding": 2, "is_polar": false, "nearest_neighbours_Å": {"P–S": 2.06, "P–Se": 2.16, "Sc–S": 2.65}, "neighbours": {"Sc": "4 S at 2.65 to 2.75 Å and 3 Se (1 at 2.67, 1 at 2.80 and 1 at 2.89 Å)", "P": "2 S at 2.06 and 2.07 Å and 2 Se at 2.16 and 2.21 Å", "Se1": "1 P at 2.21 Å and 2 Sc at 2.80 and 2.89 Å", "Se2": "1 P at 2.16 Å and 1 Sc at 2.67 Å (P–Se–Sc 85°)", "S1": "1 P at 2.07 Å and 2 Sc at 2.65 and 2.73 Å", "S2": "1 P at 2.06 Å and 2 Sc at 2.68 and 2.75 Å"}, "lowest_mixture_of_other_formulas": [{"formula": "Sc2S3", "space_group": "Fddd", "share_of_atoms": 0.333, "formation_energy_eV_per_atom": -2.215, "structure_is_from": "the Materials Project"}, {"formula": "P2Se7", "space_group": "P-1", "share_of_atoms": 0.3, "formation_energy_eV_per_atom": -0.041, "structure_is_by_analogy": true}, {"formula": "ScPS4", "space_group": "P-1", "share_of_atoms": 0.2, "formation_energy_eV_per_atom": -1.094, "structure_is_from": "the Materials Project"}, {"formula": "P2Se3", "space_group": "P2_1/c", "share_of_atoms": 0.167, "formation_energy_eV_per_atom": -0.069, "structure_is_by_analogy": true}], "energy_above_that_mixture_meV_per_atom": 5}, "structure": {"cell": {"a": 6.354, "b": 6.606, "c": 6.871, "alpha": 86.88, "beta": 89.64, "gamma": 80.6}, "sites": [["Sc", "2i", 0.2081, 0.19, 0.062], ["P", "2i", 0.3057, 0.769, 0.8077], ["Se", "2i", 0.1092, 0.5264, 0.7731], ["Se", "2i", 0.4174, 0.2622, 0.3793], ["S", "2i", 0.0745, 0.0243, 0.7521], ["S", "2i", 0.406, 0.7862, 0.09]], "relaxed_in": "r²SCAN+rVV10", "before_relaxation": {"source": "a calculated one from the Open Quantum Materials Database", "space_group": "P-1", "cell": {"a": 6.412, "b": 6.681, "c": 7.327, "alpha": 87.48, "beta": 88.8, "gamma": 79.89}, "sites": [["Sc", "2i", 0.2061, 0.1888, 0.0588], ["P", "2i", 0.3106, 0.7699, 0.8182], ["Se", "2i", 0.1167, 0.5268, 0.7884], ["Se", "2i", 0.4088, 0.2609, 0.3589], ["S", "2i", 0.077, 0.0223, 0.7656], ["S", "2i", 0.4064, 0.7909, 0.0831]]}}, "notes_on_the_results": {"notes": ["Through its 3 Se and 4 S, Sc shares edges with 3 Sc and 3 P, and a corner with 1 P. Through its 2 Se and 2 S, P shares edges with 3 Sc, and a corner with 1 Sc.", "The strongest bonds, judged by their lengths, form layers, and the shortest contact between those is S–S at 3.64 Å.", "Another structure of this formula, one from OQMD in space group P-1 too, is level with the crystal, and has nearly the same volume.", "No moments survive from a start with parallel spins.", "The band gap is indirect, from a point near k = (−0.45, 0.06, 0.15) to a point near k = (0.08, 0.02, 0.26). The least direct gap lies at a point near k = (0.11, 0.01, 0.4). Here k is in the reciprocal axes of the conventional cell."]}, "run_times": {"relaxation_and_ground_state": ["The learned potential PET-MAD, first guess at the structure, which DFT may not use (12 atoms): 13 s on 4 vCPUs (Intel Xeon).", "r²SCAN+rVV10 single point (12 atoms, 36 k-points, spin-polarised): 8 s on 16 vCPUs (AMD EPYC).", "r²SCAN+rVV10 relaxation, 3 runs (12 atoms): from 7 s (36 k-points, 2 steps) to 16 s (36 k-points, 10 steps) on 16 vCPUs (AMD EPYC), summing to 36 s.", "r²SCAN+rVV10 single point with band energies, 3 runs (12 atoms, 36 k-points): from 7 s (bands at 45 k-points) to 12 s (bands at 148 k-points) on 16 vCPUs (AMD EPYC), summing to 29 s.", "Together these used 20 vCPU-minutes."]}}